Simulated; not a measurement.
{"formula": "PdCrO4", "space_group": "C2/c", "property": "refractive index and optical absorption", "method": {"name": "r²SCAN by independent particles, moved to HSE06's gap, without excitons, local fields, phonons or spin–orbit coupling", "program": "dft", "known_error": "In our tests on 54 crystals with direct gaps over 1.2 eV, it missed the refractive index measured below the gap by 3% on average, while Abbe numbers were about a quarter too high, and absorption near the edge was often only half the measured."}, "notes": ["The onsets share the error of HSE06's gap. In our tests on eight compounds of Cr, Fe, Co or Ni without moments, HSE06's gap was always wider than the measured one, by 0.5 to 2.3 eV, about as much as it lay above plain r²SCAN's.", "Coordinates of k are in the reciprocal axes of the conventional cell.", "The remaining notes are on the crystal's structure and ground state.", "In our tests on compounds of Rh, Ir, Pd, Pt or Au with oxygen or a halogen, the gap in r²SCAN was typically 30 to 50% narrower than HSE06's, which may itself be too wide."], "caution": "The crystal's structure or ground state is in some doubt; see the notes after the results.", "values": {"refractive_index_at_long_wavelengths": 2.58, "electronic_permittivity": 6.67, "refractive_index_at_589_nm": 3.01, "refractive_index_at_589_nm_by_polarisation": {"along b": 2.39, "at 30° from a": 3.24, "at 30° from c": 3.32}, "birefringence_at_long_wavelengths": 0.599, "birefringence_at_589_nm": 0.929, "abbe_number": null, "onset_of_direct_absorption_at_1_per_μm_eV": 2.51, "onset_above_band_gap_eV": 0.06, "onset_of_direct_absorption_at_10_per_μm_eV": 2.57, "direct_absorption_at_589_nm_per_μm": 0, "efficiency_of_an_ideal_solar_cell_0.5_μm_thick_by_direct_absorption_percent": 12.0}, "structure": {"cell": {"a": 8.985, "b": 4.344, "c": 9.029, "beta": 89.8}, "sites": [["Pd", "4c", 0.25, 0.25, 0], ["Cr", "4e", 0, -0.0111, 0.25], ["O", "8f", 0.068, 0.2127, 0.1185], ["O", "8f", 0.1316, 0.2349, 0.8182]], "relaxed_in": "r²SCAN", "starting_structure": "a calculated one from the Open Quantum Materials Database"}, "ground_state": {"method": "r²SCAN", "program": "dft", "energy_above_hull_meV_per_atom": 15, "magnetic_order": "none"}, "notes_on_the_results": {"notes": ["Every transition is moved up by 1.17 eV, which makes the least direct gap 2.51 eV, as in HSE06. The band gap in HSE06 is 2.45 eV, and without phonons nothing is absorbed between the two.", "The transition across r²SCAN's least direct gap, at a point near k = (0, 0.4, 0), is weak: its Kane energy 2|p|²/m is 0.14 eV, as a mean over polarisations. No transition at that point up to 3.0 eV higher has a mean Kane energy of 1 eV. But absorption is strong just above that gap, so the transition across the least direct gap doesn't describe the edge.", "Some polarisation reaches 1 per μm at 2.51 eV, and at 2.61 eV all of them do, a spread of 0.10 eV. The first polarisation lies at 17° from c and the last along b, 90° apart.", "Up to 10 eV, the mean ε₂, smoothed by 0.1 eV, has 6 peaks, of which the lowest in energy and the most prominent are 11 at 3.4 eV, 5.0 at 4.4 eV, 8.4 at 5.4 eV and 5.3 at 8.1 eV.", "The mean index rises by 1.1432 from 656 to 486 nm, for an Abbe number of 1.8, which doesn't count, since the crystal absorbs at or near those wavelengths.", "Sunlight (AM1.5G) offers 6.8 mA/cm² above the band gap of 2.45 eV, of which a film 500 nm thick on a mirror, with no reflection at its front, absorbs 6.0 by direct transitions. With only the radiative loss of a perfect absorber with that gap, a film's efficiency would be 12.0%.", "The remaining notes are on the crystal's structure and ground state.", "The crystal's relaxation moved far from the starting structure."]}, "run_times": {"this_property": ["HSE06 single point with band energies (12 atoms, 108 k-points, bands at 8 k-points): 59 s on 16 vCPUs (Intel Xeon).", "r²SCAN single point with independent-particle optics (12 atoms, 120 k-points, 60-point k-mesh for the optics, 114 bands, k·p interpolation between the k-points): 70 s on 4 vCPUs (Intel Xeon).", "r²SCAN single point with independent-particle optics (12 atoms, 120 k-points, 1 k-point for the optics, 37 empty bands): 25 s on 4 vCPUs (Intel Xeon).", "Together these used 22 vCPU-minutes."]}}